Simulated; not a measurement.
{"formula": "Mo4Co3", "space_group": "P6/mmm", "property": "plasma frequency and Fermi velocity", "method": {"name": "r²SCAN", "program": "The DFT code and BoltzTraP2 26.3.1", "known_error": "In our tests on 28 metals, its plasma frequencies missed the measured ones by 13% in the median and were mostly too high, most of all in the magnets Fe and FeSn, at 1.7 and 2.6 times the measured."}, "notes": ["BoltzTraP2 interpolated the bands from 1120 irreducible k-points. The sums over the Fermi surface are at 300 K, without spin–orbit coupling. The plasma frequency is Drude's, unscreened. All electrons are taken to have one mean free path λ, which isn't calculated. Correlations that make electrons heavier are left out.", "These are the figures of the magnetic order that is given, and can change much with that order.", "The remaining notes are on the crystal's structure and ground state.", "r²SCAN puts the magnetic metals Cr, Fe and Co too low in energy beside many of their compounds, so one that has been made can seem unstable, most of all where that element is among its competing phases.", "r²SCAN can give a metal moments that are too large, or that the real one lacks, and can choose the wrong order."], "structure": {"cell": {"a": 4.731, "c": 4.858}, "sites": [["Mo", "2c", "1/3", "2/3", 0], ["Mo", "2e", 0, 0, 0.2428], ["Co", "3g", 0.5, 0, 0.5]], "relaxed_in": "r²SCAN", "starting_structure": "a calculated one from the Alexandria database"}, "values": {"plasma_frequency_eV": 4.27, "rms_fermi_velocity_1e5_m_per_s": 3.69, "resistivity_times_mean_free_path_1e-16_ohm_m2": 10.8, "lowest_plasma_frequency_eV": 4.0, "highest_plasma_frequency_eV": 4.76, "resistivity_times_mean_free_path_along_best_axis_1e-16_ohm_m2": 8.62, "resistivity_times_mean_free_path_along_worst_axis_1e-16_ohm_m2": 12.4, "spin_polarisation_of_current_percent": 4}, "ground_state": {"method": "r²SCAN", "program": "dft", "energy_above_hull_meV_per_atom": 121, "magnetic_order": "ferromagnetic"}, "notes_on_the_results": {"notes": ["The plasma frequency is 4.00 eV in the ab plane and 4.76 along c, with a root mean square of 4.27.", "The resistivity times λ is 12.4 × 10⁻¹⁶ Ω m² in the ab plane and 8.62 along c, with a harmonic mean of 10.8.", "The mean plasma frequency is 3.08 eV for the majority spin and 2.95 eV for the minority spin, which add in squares. In these sums the two spins have 0.33 and 0.36 states per eV and atom, with root-mean-square velocities of 3.83 and 3.55 × 10⁵ m/s. With one relaxation time, the current's spin polarisation is 4%, in favour of the majority spin."]}, "run_times": {"this_property": ["r²SCAN single point with band energies, 8 runs (7 atoms, 1,210 k-points, spin-polarised): from 11 s (bands at 84 k-points) to 29 s (bands at 560 k-points) on 16 vCPUs (AMD EPYC), summing to 2.6 min.", "BoltzTraP2, band interpolation and Boltzmann transport, 4 runs (7 atoms): from 7 s (17 bands, 84 irreducible k-points) to 20 s (17 bands, 1,120 irreducible k-points) on 4 vCPUs (Intel Xeon), summing to 46 s.", "Together these used 44 vCPU-minutes."]}}